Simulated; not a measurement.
{"formula": "Y3Al5O12", "space_group": "Ia-3d", "property": "the band gap in LAK, TASK, mTASK or HLE17, semilocal stand-ins for a hybrid", "method": {"name": "a meta-GGA made for gaps, starting from the crystal as relaxed in r²SCAN", "program": "VASP 6.6.1", "settings": {"functional": "HLE17"}, "run_in": "HLE17", "in_general": "Each meta-GGA is self-consistent on the ground state's structure and magnetic order, without spin–orbit coupling. Against measured gaps, our mean signed errors for s–p semiconductors and for insulators over 4.5 eV were: TASK +0.1 and −0.5 eV, mTASK +0.4 and +0.5, LAK −0.2 and −2.4, HLE17 −0.3 and −1.7, and r²SCAN −0.6 and −2.5. All were low for oxides with empty d shells, and TASK averaged −0.7 in oxides and fluorides. VASP gives the levels, and our own scripts find the band edges. Any check in GPAW calls Libxc through a wrapper of our own for LAK and HLE17, and makes some of its PAW files afresh.", "caveats": ["HLE17's authors scaled its exchange and correlation empirically, partly to match semiconductors' measured band gaps, and this crystal may have been among those used."]}, "structure": {"cell": {"a": 12.01}, "sites": [["Y", "24c", 0.125, 0, 0.25], ["Al", "16a", 0, 0, 0], ["Al", "24d", 0.375, 0, 0.25], ["O", "96h", 0.0307, 0.0504, 0.6489]], "relaxed_in": "r²SCAN", "starting_structure": "a measured one from the Crystallography Open Database"}, "values": {"band_gap_in_HLE17_in_eV": 5.5, "excess_of_the_least_direct_gap_over_the_band_gap_in_HLE17_in_eV": 0}, "notes_on_the_results": {"notes": ["Band gap in HLE17, by VASP, on the structure that r²SCAN gave: 5.50 eV, direct, at Γ.", "Band gap in r²SCAN itself, by our DFT code in the ground state: 5.10 eV, direct, at Γ."]}, "run_times": {"this_calculation": ["VASP, HLE17 ground state and band-edge search (80 atoms, 3×3×3 k-mesh): 32 min on 16 vCPUs (AMD EPYC)."]}}